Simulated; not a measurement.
{"material": "amorphous SiO₂/largely crystalline HfO₂ with an oxide layer of 75% Mg and 25% Y", "family": "dipole layers between amorphous silica and largely crystalline hafnia", "design": {"dopant": "Mg", "codopant": "Y", "share": 25}, "added_cations_1e14_per_cm2": {"Mg": 5.44, "Y": 1.81}, "method": "Learned potentials made this structure. NEP89 quenched the two films, and PET-MAD relaxed them, and then, with every mass set to 25 u, melted the middle of the stack at 5000 K, held it at 3200 K for 4.5 ps, cooled it to 1400 K in 9 ps and then to 100 K, and relaxed it. r²SCAN at 500 eV (PAW, Γ point, dipole correction) then relaxed it for up to 12 steps, towards 0.12 eV/Å. Atoms tagged 0 stayed where the potentials put them, and those tagged 2 moved as one body. The undoped stacks' and crystalline oxides' values were calculated beforehand in the DFT code, with the same PAW files. A threshold shift is the vacuum step of a blank, which is the same stack with a layer of HfO₂, less this stack's.", "check_against_measurements": "This method missed its check: for six elements, differences between mean shifts were 0.32 V off, where 0.25 was allowed and predicting no change gives 0.44. That supports a large change's direction, and not its size. The other quantities are unchecked. Measured with Y alone, in other stacks: −0.14 V for 0.1 nm of its oxide, and −0.22 V for 0.7 nm (Zheng et al., IEEE Transactions on Electron Devices, 2022).", "limits": "There is no silicon channel, gate metal or fixed charge, and the layer was put at the interface by hand. The potentials have no explicit long-range electrostatics. PET-MAD's energies favour large dipoles more than r²SCAN's do, so it probably exaggerates differences between layers. The slab's free faces can set its gap. The melt's height is fixed by an assumed volume for each oxide, which the added thickness mostly repeats.", "note": "This is one small glass. Its step scatters from glass to glass by 0.6 to 1.2 V, depending on the layer, so only the mean of many is a prediction. A state's shares are as the DFT code divides it among the atoms, and another division would give other shares.", "zero_of_the_shifts": "The blank only adds HfO₂ to HfO₂, which should shift nothing, yet its vacuum step lies 0.26 ± 0.05 V from that of the stack with no layer, for an unknown cause. So the zero of these shifts is unsure by about that much, and those from the blank were mostly more negative than the measured ones.", "threshold_shift_of_all_cells_V": {"mean": -0.3, "standard_error": 0.068, "cells": 128, "mean_from_the_stack_with_no_layer": -0.035}, "r2SCAN": {"vacuum_step_hafnia_less_silica_eV": -0.509, "slab_gap_eV": 3.991, "highest_filled_state_shares": {"O": 0.95, "Si": 0.0, "Hf": 0.05, "Mg": 0.0, "Y": 0.0}, "lowest_empty_state_shares": {"O": 0.55, "Si": 0.04, "Hf": 0.26, "Mg": 0.09, "Y": 0.06}, "threshold_shift_V": -1.131, "largest_force_left_eV_per_angstrom": 0.117, "dopants": {"Mg": {"effective_coordination_number": 3.78, "oxygen_bond_angstrom": 2.018, "share_of_its_oxygens_on_Si": 0.61, "share_of_its_oxygens_on_Hf": 0.61}, "Y": {"effective_coordination_number": 5.35, "oxygen_bond_angstrom": 2.272, "share_of_its_oxygens_on_Si": 0.45, "share_of_its_oxygens_on_Hf": 0.64}}, "Si_O_Si_bridges": 41, "oxygens_on_one_Si": 14, "O_O_bonds": 0}, "HSE06_on_that_structure": {"vacuum_step_hafnia_less_silica_eV": -0.577, "slab_gap_eV": 5.023}, "structure_from_the_learned_potentials": {"cell_angstrom": [10.5, 10.5, 28.0], "elements": "O O Si O Si O Si O O O O Si O Si O O Si O O O O O O Si O O O O Si O O O Si Si Si O O Si O O Si O Si O O Si Si O O Si O Si Si O Si Si O O O O O O O O O O O Si O O Si Si O O Hf Hf O O O Hf Hf O O O O Hf Hf O Hf O Hf Hf O O O O O O O Hf Hf O O O O O O O O O Hf Hf O O O Hf Hf O O Hf O Hf O O O O Hf O Hf Hf O Hf Hf O O O O O Hf O Hf O O O O Mg O O O Mg O Y O Mg O Mg Mg O Y O Mg", "tags": "00001100111011010101000000110000100001011011001110101111010001100100101011122122111212212221211121221111211112211212122221222111222112221212122111111111111111111", "positions_angstrom": [[2.664, 7.051, 7.308], [5.564, 3.476, 7.78], [6.219, 0.589, 6.81], [2.446, 10.055, 8.72], [1.814, 4.087, 14.246], [7.452, 10.075, 9.873], [6.163, 3.412, 6.279], [1.375, 8.033, 5.276], [6.253, 9.119, 14.346], [6.668, 6.615, 9.863], [8.704, 8.708, 11.619], [8.824, 4.387, 7.097], [5.048, 6.178, 11.972], [5.171, 2.305, 11.152], [7.292, 1.156, 7.922], [10.396, 6.817, 12.099], [5.41, 6.345, 5.786], [4.132, 7.151, 9.657], [6.736, 7.254, 5.476], [0.004, 0.125, 9.555], [0.376, 8.959, 7.527], [8.032, 5.595, 7.777], [9.531, 3.603, 8.338], [0.558, 3.048, 8.36], [3.46, 4.846, 8.358], [6.916, 9.828, 6.075], [1.831, 2.915, 13.149], [5.714, 2.958, 12.572], [0.179, 8.973, 5.929], [4.008, 6.889, 5.092], [3.392, 2.081, 8.38], [5.607, 4.732, 5.462], [0.041, 6.788, 13.71], [7.649, 8.38, 6.267], [3.836, 6.4, 8.235], [9.908, 4.815, 5.957], [5.872, 1.86, 5.813], [10.41, 1.407, 10.507], [5.21, 6.528, 7.384], [0.718, 8.371, 10.162], [5.152, 8.37, 15.236], [7.77, 8.082, 7.878], [5.39, 7.092, 10.746], [9.21, 6.868, 9.74], [9.162, 8.438, 5.63], [3.307, 0.58, 7.757], [7.883, 6.793, 8.831], [0.453, 1.036, 11.978], [6.866, 8.624, 17.384], [0.934, 4.253, 5.851], [0.992, 7.975, 14.198], [4.21, 3.451, 8.644], [7.553, 1.144, 9.516], [6.35, 1.978, 10.138], [0.931, 9.466, 8.96], [7.296, 9.526, 11.376], [0.987, 2.714, 5.23], [4.395, 3.486, 10.3], [1.383, 4.032, 7.381], [1.86, 5.415, 5.218], [4.829, 0.07, 7.506], [0.841, 2.659, 9.913], [8.837, 1.788, 10.309], [2.594, 0.757, 6.302], [7.766, 3.491, 6.298], [4.214, 1.066, 11.495], [0.278, 0.039, 5.422], [2.464, 6.873, 5.688], [5.867, 8.612, 11.373], [0.528, 1.597, 7.611], [9.881, 7.757, 10.901], [1.073, 1.298, 6.081], [2.552, 5.963, 17.34], [3.76, 7.747, 14.602], [8.92, 5.158, 18.754], [2.446, 8.67, 22.488], [0.975, 8.673, 21.094], [9.372, 9.085, 16.923], [8.946, 8.681, 20.887], [2.447, 1.668, 22.487], [5.858, 10.438, 17.65], [10.069, 10.366, 19.174], [8.518, 0.598, 14.528], [1.3, 10.422, 22.908], [7.625, 3.397, 18.788], [2.446, 5.166, 22.485], [10.363, 3.42, 21.372], [4.735, 1.783, 17.176], [7.7, 5.172, 22.472], [3.744, 6.919, 22.857], [5.109, 6.921, 21.382], [3.561, 1.791, 18.814], [3.743, 10.42, 22.863], [10.123, 3.399, 19.243], [4.703, 0.099, 19.216], [10.187, 4.942, 17.109], [8.946, 1.671, 20.89], [4.952, 4.929, 17.166], [0.978, 5.169, 21.089], [5.107, 10.42, 21.384], [3.674, 5.128, 18.763], [1.683, 8.741, 16.979], [1.863, 1.256, 17.896], [0.958, 0.173, 15.334], [3.692, 8.674, 20.902], [5.678, 6.928, 15.774], [10.214, 6.924, 19.108], [7.573, 5.216, 17.08], [4.898, 3.404, 19.227], [6.222, 8.672, 21.088], [5.11, 3.42, 21.381], [0.806, 3.168, 17.559], [2.362, 3.559, 18.764], [6.224, 1.669, 21.095], [3.295, 4.738, 14.348], [10.365, 6.921, 21.37], [6.247, 6.679, 17.699], [8.997, 6.924, 22.84], [6.554, 10.419, 22.906], [7.699, 8.672, 22.473], [8.95, 5.173, 20.887], [2.335, 9.169, 14.989], [1.299, 3.421, 22.908], [8.995, 10.424, 22.85], [3.696, 1.668, 20.901], [7.466, 10.374, 19.139], [0.508, 10.32, 17.285], [8.906, 3.152, 13.671], [7.701, 1.67, 22.478], [10.361, 10.424, 21.375], [3.744, 3.416, 22.857], [7.332, 2.01, 13.799], [8.597, 1.582, 18.779], [6.224, 5.172, 21.087], [6.555, 3.424, 22.903], [1.302, 6.918, 22.903], [7.715, 6.842, 19.065], [8.994, 3.422, 22.843], [8.57, 8.714, 18.783], [3.696, 5.167, 20.901], [6.223, 3.257, 17.282], [0.978, 1.672, 21.092], [6.556, 6.923, 22.901], [4.897, 6.742, 19.169], [9.89, 1.735, 17.17], [8.193, 9.204, 15.196], [1.173, 3.273, 15.534], [6.825, 3.264, 15.302], [0.647, 5.279, 14.079], [0.96, 6.993, 17.587], [6.892, 0.26, 12.364], [8.808, 4.794, 15.278], [3.152, 10.284, 13.555], [3.805, 5.99, 15.758], [9.113, 6.827, 14.505], [4.96, 10.03, 12.727], [4.612, 4.618, 12.862], [7.201, 1.396, 17.229], [10.5, 1.634, 14.111], [4.542, 9.468, 16.302], [2.48, 1.213, 12.356]]}, "structure_after_r2SCAN": {"cell_angstrom": [10.5, 10.5, 28.0], "elements": "O O Si O Si O Si O O O O Si O Si O O Si O O O O O O Si O O O O Si O O O Si Si Si O O Si O O Si O Si O O Si Si O O Si O Si Si O Si Si O O O O O O O O O O O Si O O Si Si O O Hf Hf O O O Hf Hf O O O O Hf Hf O Hf O Hf Hf O O O O O O O Hf Hf O O O O O O O O O Hf Hf O O O Hf Hf O O Hf O Hf O O O O Hf O Hf Hf O Hf Hf O O O O O Hf O Hf O O O O Mg O O O Mg O Y O Mg O Mg Mg O Y O Mg", "tags": "00001100111011010101000000110000100001011011001110101111010001100100101011122122111212212221211121221111211112211212122221222111222112221212122111111111111111111", "positions_angstrom": [[2.664, 7.051, 7.308], [5.564, 3.476, 7.78], [6.219, 0.589, 6.81], [2.446, 10.055, 8.72], [1.734, 3.915, 14.072], [7.463, 10.022, 9.839], [6.163, 3.412, 6.279], [1.375, 8.033, 5.276], [6.219, 8.953, 14.178], [6.68, 6.573, 9.83], [8.694, 8.672, 11.607], [8.824, 4.387, 7.097], [5.1, 6.089, 11.925], [5.097, 2.184, 11.102], [7.292, 1.156, 7.922], [10.46, 6.818, 12.056], [5.41, 6.345, 5.786], [4.124, 7.133, 9.657], [6.736, 7.254, 5.476], [-0.063, 0.126, 9.474], [0.376, 8.959, 7.527], [8.032, 5.595, 7.777], [9.531, 3.603, 8.338], [0.558, 3.048, 8.36], [3.46, 4.846, 8.358], [6.916, 9.828, 6.075], [1.752, 2.754, 12.974], [5.614, 2.808, 12.529], [0.179, 8.973, 5.929], [4.008, 6.889, 5.092], [3.392, 2.081, 8.38], [5.607, 4.732, 5.462], [0.033, 6.639, 13.663], [7.649, 8.38, 6.267], [3.836, 6.4, 8.235], [9.908, 4.815, 5.957], [5.872, 1.86, 5.813], [10.36, 1.372, 10.478], [5.21, 6.528, 7.384], [0.73, 8.408, 10.166], [5.107, 8.142, 14.992], [7.77, 8.082, 7.878], [5.402, 7.029, 10.713], [9.235, 6.879, 9.718], [9.162, 8.438, 5.63], [3.307, 0.58, 7.757], [7.902, 6.793, 8.823], [0.38, 0.877, 11.914], [6.758, 8.436, 17.15], [0.934, 4.253, 5.851], [1.032, 7.695, 14.312], [4.21, 3.451, 8.644], [7.53, 1.099, 9.511], [6.278, 1.892, 10.087], [0.921, 9.484, 8.949], [7.278, 9.459, 11.333], [0.987, 2.714, 5.23], [4.365, 3.45, 10.311], [1.383, 4.032, 7.381], [1.86, 5.415, 5.218], [4.829, 0.07, 7.506], [0.806, 2.626, 9.913], [8.787, 1.772, 10.311], [2.594, 0.757, 6.302], [7.766, 3.491, 6.298], [4.129, 0.94, 11.365], [0.278, 0.039, 5.422], [2.464, 6.873, 5.688], [5.861, 8.548, 11.305], [0.528, 1.597, 7.611], [9.902, 7.759, 10.888], [1.073, 1.298, 6.081], [2.434, 5.797, 17.103], [3.721, 7.568, 14.329], [8.799, 4.979, 18.537], [2.294, 8.472, 22.265], [0.824, 8.474, 20.872], [9.301, 8.85, 16.737], [8.795, 8.483, 20.664], [2.296, 1.47, 22.264], [5.738, 10.248, 17.44], [9.919, 10.183, 18.966], [8.451, 0.427, 14.407], [1.148, 10.223, 22.686], [7.495, 3.2, 18.574], [2.295, 4.968, 22.262], [10.212, 3.221, 21.149], [4.607, 1.576, 16.954], [7.549, 4.973, 22.249], [3.593, 6.72, 22.635], [4.958, 6.722, 21.159], [3.437, 1.603, 18.601], [3.592, 10.221, 22.64], [9.983, 3.196, 19.026], [4.572, -0.1, 18.988], [10.057, 4.73, 16.89], [8.795, 1.472, 20.667], [4.831, 4.748, 16.95], [0.827, 4.97, 20.866], [4.956, 10.222, 21.162], [3.54, 4.951, 18.534], [1.673, 8.627, 16.926], [1.729, 1.073, 17.728], [0.901, -0.052, 15.164], [3.541, 8.476, 20.679], [5.613, 6.708, 15.544], [10.086, 6.725, 18.878], [7.455, 5.051, 16.905], [4.767, 3.216, 19.0], [6.07, 8.473, 20.866], [4.959, 3.221, 21.159], [0.683, 2.977, 17.365], [2.245, 3.379, 18.542], [6.073, 1.47, 20.872], [3.203, 4.59, 14.127], [10.214, 6.722, 21.148], [6.124, 6.498, 17.5], [8.846, 6.725, 22.617], [6.402, 10.22, 22.684], [7.548, 8.473, 22.251], [8.798, 4.974, 20.664], [2.383, 9.022, 14.952], [1.148, 3.222, 22.686], [8.844, 10.225, 22.628], [3.544, 1.469, 20.678], [7.324, 10.185, 18.909], [0.406, 10.129, 17.111], [8.838, 2.985, 13.542], [7.55, 1.471, 22.255], [10.21, 10.225, 21.152], [3.593, 3.217, 22.635], [7.272, 1.857, 13.699], [8.475, 1.391, 18.55], [6.073, 4.973, 20.865], [6.403, 3.225, 22.68], [1.151, 6.719, 22.68], [7.576, 6.662, 18.874], [8.843, 3.224, 22.62], [8.438, 8.519, 18.579], [3.544, 4.968, 20.679], [6.085, 3.068, 17.104], [0.826, 1.473, 20.87], [6.404, 6.724, 22.679], [4.762, 6.555, 18.952], [9.779, 1.541, 16.929], [8.121, 9.017, 15.058], [1.162, 3.081, 15.373], [6.749, 3.129, 15.157], [0.537, 5.072, 13.924], [0.855, 6.857, 17.365], [6.81, 0.195, 12.284], [8.667, 4.661, 15.084], [3.128, 10.163, 13.479], [3.714, 5.814, 15.533], [9.06, 6.692, 14.367], [4.888, 9.918, 12.611], [4.491, 4.485, 12.631], [7.076, 1.204, 17.005], [10.427, 1.464, 14.039], [4.427, 9.22, 16.067], [2.416, 1.047, 12.28]]}, "run_times": ["melt and quench of 2 cells with the learned potential PET-MAD, 64 runs (161 atoms): 2,203 to 5,291 s each on 4 vCPUs (AMD EPYC, Intel Xeon).", "r²SCAN relaxation, 128 runs (161 atoms): 107 to 1,640 s each on 16 vCPUs (AMD EPYC, Intel Xeon).", "HSE06 single point, 4 runs (161 atoms): 355 to 599 s each on 16 vCPUs (AMD EPYC)."]}